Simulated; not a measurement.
{"film": "amorphous Y₂O₃", "guest": "Zr", "charge": "+4", "method": "Plane-wave PAW DFT in our DFT code, at Γ, in fixed periodic cells with one added atom of the guest. Many starts were proposed by a learned potential, and r²SCAN found every structure here, with a cutoff of 330 eV, coarse grids and a held total spin. Energies are single points at those structures, with a free spin and the program's search for lower electronic states, in r²SCAN, r²SCAN+rVV10 and PBEsol at 570 eV, and in HSE06 and DD-PBE0 at 510 eV. (The cutoffs are smooth, and the program's warnings quote their upper ends, 10% higher.) Another method may prefer another site, spin or path than r²SCAN's. DD-PBE0 is PBE0 with 1/ε∞ of exact exchange, here 0.26. A full shell with a wide gap was tested for a magnetic state only in r²SCAN. There is no spin–orbit coupling, and no thermal or zero-point term. A cell's highest filled and lowest empty Kohn–Sham levels are given where they lie at the guest, shifted for its images, which can put them outside the gap.", "cells": "The film is modelled by 6 periodic cells, with no surface, which were chosen from 12 for a low energy and a wide gap. First the learned potential PET-MAD-S 1.6 quenched them from the melt at a median rate of about 600 K/ps, with springs to keep hot anions from pairing. r²SCAN, in an earlier build of our DFT code, then aged each by keeping whichever of over 100 local disturbances lowered it, and r²SCAN+rVV10 relaxed it to zero stress. This record uses 1 of them. Cell 1 is left out, as its film partly crystallised during the searches.", "check_against_measurements": "This film and charge haven't been checked. In the method's main check, which it missed, singly charged ions' barriers in SiO₂ and As₂Se₃ were about a quarter too low. Six looser comparisons were from 56% too low to 31% too high, and four disputed or doubtful measurements were missed by factors of 2 to 9.", "known_errors": "Cells' barriers scatter by a median 21% of their mean. A missed chain leaves a barrier too high, and a missed site too low. Searched twice as hard from another seed, 11 barriers under 2.8 eV moved by a mean of 7% (37% at worst). Higher ones are usually too high: 11 moved by a mean of 12% (39% at worst), mostly downwards. The RPA, at r²SCAN's structures, differed from 113 full shells' barriers by a mean of 4%, and VASP's r²SCAN from 14 barriers by 1%. In cells four times as large, 9 barriers at charge +1 moved by a mean of 1.4%, and 3 other saddles weren't found again. Real films have rarer and deeper traps, and other defects, than a few small cells do.", "film_alone": {"atoms_in_a_cell": {"O": 63, "Y": 42}, "density_g_per_cm3": 5.19, "r²SCAN_permittivity_at_Γ_as_a_median_of_three_cells": {"static": 17.87, "optical": 3.85}, "gap_at_Γ_eV": {"r²SCAN": 4.22, "r²SCAN+rVV10": 4.15, "PBEsol": 3.64, "HSE06": 5.21, "DD-PBE0": 6.03}}, "definitions": "A cell's barrier is the highest top on the lowest chain of hops found that takes the guest from its lowest site to a site at least 10 Å away, and counts from the lowest site. The search, in r²SCAN, pulled the guest from the low sites in many directions, ran elastic bands between some of them, converged the saddles that mattered, and relaxed to both sides of each. The other methods were run only at the first site and r²SCAN's one or two highest tops, so they can miss their own highest. It's that atom's own barrier, with no field and no other defect. The charge is the whole cell's, and the barrier has no correction for its images. The film's strain energy is that of its atoms as they stand, with the guest taken away, over the untouched film. Its lasting change compares the last site with the first, each emptied and relaxed. Two of the film's atoms count as bonded up to 0.33 Å over their covalent radii's sum, unless both are Si, Ge, B or P and they share two or more N, O or C neighbours. A bond is listed as broken or made only if their distance also changes by over 0.5 Å, and a metal's contacts with metals, Si or Ge aren't listed.", "this_charge's_mean_energy_over_the_stablest_at_mid-gap_eV": {"r²SCAN": 0.0, "HSE06": 0.0}, "methods_spread_percent_of_r²SCAN's": 12, "rates": {"about": "log₁₀ of the rate a second of such a move, from each method's mean barrier, with an assumed prefactor of 10¹³ a second, no field, and the film and the charge unchanged. An error of 0.2 eV is 1.5 powers of ten at 400 °C.", "100 °C": {"r²SCAN": -81.5, "r²SCAN+rVV10": -82.1, "PBEsol": -70.9, "HSE06": -77.4, "DD-PBE0": -78.0, "r²SCAN's_slowest_and_fastest_cells": [-81.5, -81.5]}, "400 °C": {"r²SCAN": -39.4, "r²SCAN+rVV10": -39.7, "PBEsol": -33.5, "HSE06": -37.1, "DD-PBE0": -37.5, "r²SCAN's_slowest_and_fastest_cells": [-39.4, -39.4]}}, "by_cell": {"cell 2": {"search": "8 paths that a learned potential proposed, 216 pulls and 18 bands met 233 sites and 37 converged saddles, in 18,384 force calls, of which the last 2,537 gained little or nothing.", "r²SCAN": {"lowest_site": {"film's_bonds_changed": {"broken": {"Y–O": 68}, "made": {"Y–O": 70}}, "neighbours_Å": "O 2.01, O 2.05, O 2.09, O 2.10, O 2.16, O 2.99", "guest's_Bader_charge_e": 2.57, "cell's_moment_μB": 0, "film's_strain_energy_eV": 8.01, "atoms_within_3.6_Å_of_the_guest_xyz": "O -0.33 -0.80 1.81; O 1.96 -0.56 -0.20; O -1.13 0.83 -1.55; O -0.83 -1.75 -0.81; O -0.61 1.76 1.08; O 1.69 2.05 -1.36; Y -1.90 -2.49 1.15; Y 0.67 1.04 3.11; Y -2.55 -0.81 -2.11; Y 0.83 3.37 0.26; Y 2.57 0.11 -2.38"}, "highest_top": {"distance_from_the_lowest_site_Å": 7.3, "film's_bonds_changed_since_then": {"broken": {"Y–O": 77}, "made": {"Y–O": 74}}, "neighbours_Å": "O 1.95, O 1.99, O 2.04, O 2.04, O 2.42, O 2.74", "guest's_Bader_charge_e": 2.49, "cell's_moment_μB": 0, "film's_strain_energy_eV": 13.91, "atoms_within_3.6_Å_of_the_guest_xyz": "O -1.24 -0.54 -1.40; O 1.35 -1.46 0.00; O -1.18 -0.81 1.46; O -0.56 1.88 -0.59; O 2.02 1.17 -0.62; O 1.15 1.59 1.92; Y 2.70 0.01 1.34; Y 0.72 1.74 -2.50; O 1.42 -1.10 2.62; Y 0.36 -2.83 1.50; Y -2.70 -1.75 -0.28; Y -2.56 1.55 -1.46; Y 0.87 3.19 0.52; Y -0.26 0.53 3.32"}, "hops": [{"top_eV": 5.59, "top_is": "the highest point of a pull or a band, as no saddle converged", "neighbours_at_the_top_Å": "O 1.93, O 2.06, O 2.08, O 2.10, O 2.10, O 2.87", "next_site_eV": 0.21, "neighbours_there_Å": "O 1.98, O 2.02, O 2.02, O 2.15, O 2.21", "guest_moves_Å": 1.6, "film's_largest_move_Å": 3.1, "lesser_sites_passed": 2}, {"top_eV": 6.76, "top_is": "the highest point of a pull or a band, as no saddle converged", "neighbours_at_the_top_Å": "O 1.99, O 2.01, O 2.09, O 2.22, O 2.23, O 2.44, Y 2.95", "next_site_eV": 2.0, "neighbours_there_Å": "O 2.04, O 2.05, O 2.07, O 2.16, O 2.21, O 2.39", "guest_moves_Å": 0.6, "film's_largest_move_Å": 4.0, "lesser_sites_passed": 1}, {"top_eV": 5.92, "top_is": "the highest point of a pull or a band, as no saddle converged", "neighbours_at_the_top_Å": "O 1.98, O 2.04, O 2.13, O 2.14, O 2.38, O 2.50, O 2.71", "next_site_eV": 4.52, "neighbours_there_Å": "O 2.02, O 2.11, O 2.14, O 2.17, O 2.19, O 2.20", "guest_moves_Å": 1.1, "film's_largest_move_Å": 2.3, "lesser_sites_passed": 3}, {"top_eV": 6.76, "top_is": "the highest point of a pull or a band, as no saddle converged", "neighbours_at_the_top_Å": "O 1.98, O 1.99, O 2.02, O 2.05, O 2.15, O 2.66", "next_site_eV": 3.73, "neighbours_there_Å": "O 2.02, O 2.08, O 2.08, O 2.10, O 2.15, O 2.37", "guest_moves_Å": 3.5, "film's_largest_move_Å": 2.2, "lesser_sites_passed": 1}, {"neighbours_at_the_top_Å": "O 1.95, O 1.99, O 2.04, O 2.04, O 2.42, O 2.74", "next_site_eV": 2.35, "neighbours_there_Å": "O 1.96, O 1.98, O 2.00, O 2.15, O 2.27, O 3.00", "guest_moves_Å": 8.3, "film's_largest_move_Å": 1.3, "lesser_sites_passed": 12}, {"top_eV": 4.69, "neighbours_at_the_top_Å": "O 1.95, O 1.97, O 1.98, O 2.22, O 2.75", "next_site_eV": 3.31, "neighbours_there_Å": "O 1.97, O 2.01, O 2.07, O 2.24, O 2.26, O 2.31", "guest_moves_Å": 2.3, "film's_largest_move_Å": 0.8}], "film's_bonds_changed_at_the_end": {"broken": {"Y–O": 75}, "made": {"Y–O": 71}}, "lasting_change_in_the_film_eV": -0.54}}}, "run_times": ["further relaxations at one charge, in r²SCAN at the searches' cutoff, in our DFT code (106 atoms): 75 s on one H100.", "a stretch of the search for hops, in r²SCAN at the searches' cutoff, in our DFT code, 2 runs (106 atoms): 391 to 1,272 s each on one H100.", "searches for saddles and their ends with a learned potential, and not DFT, 2 runs (106 atoms): 792 to 1,006 s each on one shared H100.", "saddles from proposed paths, in r²SCAN at the searches' cutoff, in our DFT code (106 atoms): 210 s on one H100.", "single points in r²SCAN, with the search for lower states, in our DFT code, 4 runs (105 to 106 atoms): 271 to 564 s each on 8 vCPUs (AMD EPYC 9755).", "single points in r²SCAN, then r²SCAN+rVV10, then PBEsol, with the search for lower states, in our DFT code, 2 runs (106 atoms): 150 to 198 s each on 8 vCPUs (AMD EPYC 9755).", "single points in HSE06, then DD-PBE0, with the search for lower states, in our DFT code, 2 runs (106 atoms): 15 to 16 s each on one H100.", "relaxations of the film with the guest taken out, in r²SCAN at the searches' cutoff, in our DFT code (105 atoms): 437 s on 4 vCPUs (AMD EPYC 9755)."]}